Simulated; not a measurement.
{"material": "amorphous SiO₂/largely crystalline HfO₂ with an oxide layer of 50% Ge and 50% Zr", "family": "dipole layers between amorphous silica and largely crystalline hafnia", "design": {"dopant": "Ge", "codopant": "Zr", "share": 50}, "added_cations_1e14_per_cm2": {"Ge": 3.63, "Zr": 3.63}, "method": "Learned potentials made this structure. NEP89 quenched the two films, and PET-MAD relaxed them, and then, with every mass set to 25 u, melted the middle of the stack at 5000 K, held it at 3200 K for 4.5 ps, cooled it to 1400 K in 9 ps and then to 100 K, and relaxed it. r²SCAN at 500 eV (PAW, Γ point, dipole correction) then relaxed it for up to 12 steps, towards 0.12 eV/Å. Atoms tagged 0 stayed where the potentials put them, and those tagged 2 moved as one body. The undoped stacks' and crystalline oxides' values were calculated beforehand in the DFT code, with the same PAW files. A threshold shift is the vacuum step of a blank, which is the same stack with a layer of HfO₂, less this stack's.", "check_against_measurements": "This method missed its check: for six elements, differences between mean shifts were 0.32 V off, where 0.25 was allowed and predicting no change gives 0.44. That supports a large change's direction, and not its size. The other quantities are unchecked. No measured shift was compared for Ge. No measured shift was compared for Zr.", "limits": "There is no silicon channel, gate metal or fixed charge, and the layer was put at the interface by hand. The potentials have no explicit long-range electrostatics. PET-MAD's energies favour large dipoles more than r²SCAN's do, so it probably exaggerates differences between layers. The slab's free faces can set its gap. The melt's height is fixed by an assumed volume for each oxide, which the added thickness mostly repeats.", "note": "This is one small glass. Its step scatters from glass to glass by 0.6 to 1.2 V, depending on the layer, so only the mean of many is a prediction. A state's shares are as the DFT code divides it among the atoms, and another division would give other shares.", "zero_of_the_shifts": "The blank only adds HfO₂ to HfO₂, which should shift nothing, yet its vacuum step lies 0.26 ± 0.05 V from that of the stack with no layer, for an unknown cause. So the zero of these shifts is unsure by about that much, and those from the blank were mostly more negative than the measured ones. This layer's mean shift is negative from the blank and positive from the stack with no layer, so the calculation doesn't show which way it moves a threshold.", "threshold_shift_of_all_cells_V": {"mean": -0.046, "standard_error": 0.062, "cells": 127, "mean_from_the_stack_with_no_layer": 0.218}, "r2SCAN": {"vacuum_step_hafnia_less_silica_eV": -1.98, "slab_gap_eV": 3.848, "highest_filled_state_shares": {"O": 0.96, "Si": 0.03, "Hf": 0.01, "Ge": 0.0, "Zr": 0.0}, "lowest_empty_state_shares": {"O": 0.47, "Si": 0.0, "Hf": 0.52, "Ge": 0.0, "Zr": 0.0}, "threshold_shift_V": 0.305, "largest_force_left_eV_per_angstrom": 0.08, "dopants": {"Ge": {"effective_coordination_number": 4.36, "oxygen_bond_angstrom": 1.785, "share_of_its_oxygens_on_Si": 0.39, "share_of_its_oxygens_on_Hf": 0.56}, "Zr": {"effective_coordination_number": 5.56, "oxygen_bond_angstrom": 2.088, "share_of_its_oxygens_on_Si": 0.39, "share_of_its_oxygens_on_Hf": 0.5}}, "Si_O_Si_bridges": 37, "oxygens_on_one_Si": 22, "O_O_bonds": 0}, "structure_from_the_learned_potentials": {"cell_angstrom": [10.5, 10.5, 29.0], "elements": "O O O Si O O O Si Si Si O O O O Si O O O O O O O O O O Si Si O O O Si Si O Si O O Si O O O Si Si Si O Si O O Si O O O O O O O O Si O Si O O Si Si O Si O Si Si O Si O O O Hf O O Hf O O Hf O O O Hf O O Hf Hf Hf O O Hf Hf O O O Hf Hf O O O O O O O Hf O Hf Hf Hf O O O O O O O Hf O O Hf O O Hf O Hf O O O Hf Hf O Hf O O O O O O O O Hf Hf O O O O O O O O O Ge Zr O Ge O O Ge O Ge O O Zr Zr Zr O O", "tags": "100111011010110110000010100110101110001000001010011100100010110000110111221221111112122221112211212222122111121212221111221121111111212112222121111111111111111111111111", "positions_angstrom": [[7.529, 9.621, 12.088], [8.244, 7.063, 5.003], [1.873, 1.411, 6.822], [9.732, 8.107, 14.939], [0.499, 5.543, 11.87], [2.348, 6.632, 10.089], [1.326, 9.439, 7.091], [7.339, 6.251, 10.721], [9.757, 2.721, 9.426], [7.905, 9.722, 8.298], [6.98, 2.353, 12.246], [9.821, 8.393, 6.281], [6.259, 7.448, 10.937], [3.783, 8.01, 14.497], [4.308, 3.884, 6.212], [10.113, 0.886, 12.431], [5.761, 3.072, 9.873], [9.495, 9.501, 8.628], [7.973, 9.884, 5.088], [5.726, 4.216, 5.488], [7.394, 2.097, 5.355], [3.8, 10.243, 7.316], [1.726, 7.778, 17.918], [7.485, 3.846, 7.405], [7.429, 5.948, 9.123], [7.238, 3.66, 5.792], [0.405, 1.994, 6.572], [0.465, 2.282, 10.403], [7.146, 4.728, 11.317], [1.698, 5.361, 7.558], [5.691, 0.675, 15.192], [2.68, 9.256, 7.939], [3.331, 3.995, 10.292], [2.027, 8.221, 10.67], [8.289, 2.375, 10.087], [7.784, 0.582, 7.418], [1.443, 4.853, 6.028], [3.001, 4.612, 5.517], [3.19, 5.54, 13.286], [8.394, 4.509, 5.013], [8.338, 4.94, 8.263], [3.43, 1.327, 7.212], [1.965, 6.646, 8.497], [0.536, 7.417, 8.554], [6.393, 9.108, 11.017], [4.382, 4.26, 7.815], [9.522, 4.32, 9.204], [0.031, 8.687, 7.684], [7.431, 8.528, 7.26], [2.397, 9.373, 9.557], [2.789, 8.254, 12.052], [4.989, 9.731, 11.429], [0.649, 3.451, 5.935], [0.347, 5.81, 5.224], [6.952, 9.673, 9.579], [4.195, 2.248, 6.124], [9.213, 5.822, 5.54], [9.158, 5.789, 7.166], [7.05, 3.164, 10.816], [9.852, 1.128, 5.691], [4.872, 0.512, 13.854], [0.948, 1.63, 11.851], [8.248, 0.815, 5.864], [3.086, 7.684, 7.879], [8.273, 8.459, 5.845], [10.147, 2.132, 7.967], [3.36, 6.436, 14.596], [4.304, 3.35, 9.192], [3.798, 1.894, 8.684], [6.96, 2.886, 13.78], [8.312, 3.702, 14.13], [5.807, 9.905, 16.115], [9.143, 1.105, 21.721], [5.22, 9.942, 22.422], [4.112, 8.118, 17.516], [3.946, 2.799, 23.619], [5.419, 6.262, 22.109], [2.396, 10.332, 14.707], [9.47, 7.898, 21.202], [2.365, 4.546, 19.893], [5.153, 4.063, 17.221], [9.726, 7.567, 18.271], [6.692, 0.862, 18.261], [2.839, 7.825, 23.366], [1.808, 6.532, 20.491], [1.051, 4.475, 21.926], [5.313, 2.729, 22.079], [7.773, 1.062, 23.257], [0.382, 6.471, 21.909], [1.133, 2.142, 17.554], [1.499, 2.954, 12.639], [5.765, 9.461, 18.146], [2.599, 4.478, 23.229], [3.4, 9.78, 23.814], [8.914, 3.958, 21.452], [7.134, 6.93, 21.058], [10.481, 2.673, 22.186], [2.224, 1.174, 18.996], [6.018, 8.21, 22.911], [6.868, 6.05, 23.606], [3.805, 4.382, 21.584], [6.333, 4.448, 21.702], [1.174, 4.943, 18.353], [8.733, 9.583, 23.22], [1.145, 8.42, 22.456], [3.52, 9.951, 12.799], [4.068, 0.566, 18.364], [8.518, 0.198, 13.316], [7.594, 3.957, 19.88], [7.994, 7.684, 22.781], [4.848, 9.031, 19.886], [9.142, 2.732, 23.739], [2.035, 6.618, 15.571], [1.468, 2.808, 23.791], [1.569, 6.233, 23.67], [1.123, 0.816, 22.251], [8.737, 9.344, 14.671], [0.247, 9.332, 18.112], [0.954, 2.729, 20.071], [3.842, 5.98, 19.138], [10.23, 9.912, 21.658], [3.873, 7.852, 21.708], [1.833, 9.71, 19.716], [5.156, 2.226, 18.241], [6.157, 0.119, 23.997], [10.189, 3.429, 18.254], [9.904, 10.34, 19.729], [3.363, 2.923, 19.08], [9.313, 0.043, 17.352], [7.963, 7.185, 19.164], [5.147, 6.127, 17.654], [8.608, 2.956, 16.952], [7.905, 4.376, 23.104], [6.6, 7.572, 17.7], [6.436, 1.001, 21.692], [8.69, 2.269, 19.309], [5.618, 3.662, 14.156], [6.667, 2.814, 23.587], [9.298, 6.108, 23.117], [3.823, 1.003, 21.743], [4.024, 6.09, 23.628], [3.101, 8.011, 19.554], [2.698, 1.198, 23.39], [5.905, 2.837, 19.957], [7.598, 9.294, 19.232], [0.414, 8.612, 15.991], [0.044, 4.387, 16.214], [1.841, 10.42, 17.195], [8.628, 6.886, 11.419], [2.204, 0.612, 11.874], [9.298, 6.742, 15.669], [7.163, 1.372, 14.539], [8.386, 0.498, 18.774], [2.211, 4.624, 11.836], [10.423, 7.784, 13.519], [9.389, 3.284, 15.455], [0.436, 8.331, 10.959], [2.922, 3.057, 15.382], [4.542, 3.685, 15.563], [5.175, 1.933, 16.103], [10.24, 7.085, 11.948], [4.428, 5.626, 15.584], [9.081, 5.057, 18.988], [1.663, 1.506, 15.637], [2.592, 8.714, 16.08], [0.401, 6.349, 16.92], [10.339, 1.884, 14.931], [6.599, 5.476, 18.953]]}, "structure_after_r2SCAN": {"cell_angstrom": [10.5, 10.5, 29.0], "elements": "O O O Si O O O Si Si Si O O O O Si O O O O O O O O O O Si Si O O O Si Si O Si O O Si O O O Si Si Si O Si O O Si O O O O O O O O Si O Si O O Si Si O Si O Si Si O Si O O O Hf O O Hf O O Hf O O O Hf O O Hf Hf Hf O O Hf Hf O O O Hf Hf O O O O O O O Hf O Hf Hf Hf O O O O O O O Hf O O Hf O O Hf O Hf O O O Hf Hf O Hf O O O O O O O O Hf Hf O O O O O O O O O Ge Zr O Ge O O Ge O Ge O O Zr Zr Zr O O", "tags": "100111011010110110000010100110101110001000001010011100100010110000110111221221111112122221112211212222122111121212221111221121111111212112222121111111111111111111111111", "positions_angstrom": [[7.572, 9.64, 12.059], [8.244, 7.063, 5.003], [1.873, 1.411, 6.822], [9.826, 8.195, 14.949], [0.522, 5.533, 11.853], [2.347, 6.65, 10.096], [1.326, 9.439, 7.091], [7.363, 6.256, 10.743], [9.775, 2.726, 9.425], [7.905, 9.722, 8.298], [7.068, 2.377, 12.273], [9.821, 8.393, 6.281], [6.286, 7.458, 10.954], [3.852, 8.125, 14.479], [4.308, 3.884, 6.212], [10.144, 0.975, 12.446], [5.779, 3.049, 9.882], [9.495, 9.501, 8.628], [7.973, 9.884, 5.088], [5.726, 4.216, 5.488], [7.394, 2.097, 5.355], [3.8, 10.243, 7.316], [1.834, 7.938, 17.933], [7.485, 3.846, 7.405], [7.463, 5.962, 9.144], [7.238, 3.66, 5.792], [0.405, 1.994, 6.572], [0.495, 2.3, 10.394], [7.146, 4.727, 11.318], [1.698, 5.361, 7.558], [5.74, 0.8, 15.182], [2.68, 9.256, 7.939], [3.376, 4.02, 10.292], [2.027, 8.245, 10.683], [8.31, 2.373, 10.088], [7.784, 0.582, 7.418], [1.443, 4.853, 6.028], [3.001, 4.612, 5.517], [3.224, 5.637, 13.304], [8.394, 4.509, 5.013], [8.338, 4.94, 8.263], [3.43, 1.327, 7.212], [1.965, 6.646, 8.497], [0.536, 7.417, 8.554], [6.414, 9.115, 11.019], [4.382, 4.26, 7.815], [9.525, 4.321, 9.2], [0.031, 8.687, 7.684], [7.431, 8.528, 7.26], [2.391, 9.381, 9.557], [2.794, 8.309, 12.06], [5.022, 9.742, 11.461], [0.649, 3.451, 5.935], [0.347, 5.81, 5.224], [6.947, 9.674, 9.573], [4.195, 2.248, 6.124], [9.213, 5.822, 5.54], [9.158, 5.789, 7.166], [7.075, 3.162, 10.818], [9.852, 1.128, 5.691], [4.936, 0.622, 13.834], [0.996, 1.681, 11.848], [8.248, 0.815, 5.864], [3.086, 7.684, 7.879], [8.273, 8.459, 5.845], [10.147, 2.132, 7.967], [3.433, 6.545, 14.603], [4.328, 3.343, 9.19], [3.798, 1.894, 8.684], [7.074, 2.974, 13.792], [8.446, 3.77, 14.101], [5.849, 10.032, 16.113], [9.26, 1.282, 21.734], [5.337, 10.119, 22.435], [4.224, 8.268, 17.535], [4.063, 2.976, 23.632], [5.536, 6.439, 22.122], [2.5, 10.439, 14.728], [9.589, 8.088, 21.228], [2.478, 4.702, 19.903], [5.308, 4.209, 17.218], [9.851, 7.729, 18.334], [6.802, 1.022, 18.254], [2.956, 8.002, 23.379], [1.94, 6.698, 20.522], [1.168, 4.652, 21.939], [5.43, 2.906, 22.092], [7.89, 1.239, 23.27], [0.499, 6.648, 21.922], [1.26, 2.292, 17.566], [1.58, 3.009, 12.606], [5.873, 9.619, 18.148], [2.716, 4.655, 23.242], [3.517, 9.956, 23.827], [9.028, 4.135, 21.466], [7.258, 7.095, 21.071], [10.598, 2.85, 22.199], [2.334, 1.33, 19.021], [6.136, 8.387, 22.924], [6.985, 6.227, 23.619], [3.923, 4.559, 21.596], [6.451, 4.625, 21.715], [1.278, 5.1, 18.378], [8.85, 9.76, 23.232], [1.262, 8.597, 22.469], [3.56, 9.99, 12.829], [4.174, 0.734, 18.384], [8.523, 0.281, 13.252], [7.708, 4.129, 19.893], [8.111, 7.861, 22.794], [4.954, 9.194, 19.886], [9.259, 2.909, 23.752], [2.145, 6.742, 15.615], [1.585, 2.985, 23.804], [1.687, 6.41, 23.683], [1.24, 0.993, 22.264], [8.872, 9.444, 14.588], [0.351, 9.494, 18.122], [1.071, 2.9, 20.092], [3.959, 6.128, 19.134], [10.348, 10.089, 21.67], [3.99, 8.029, 21.72], [1.942, 9.86, 19.746], [5.261, 2.383, 18.259], [6.274, 0.296, 24.01], [10.299, 3.578, 18.243], [10.034, 10.538, 19.73], [3.478, 3.084, 19.101], [9.409, 0.174, 17.349], [8.065, 7.356, 19.17], [5.267, 6.278, 17.654], [8.738, 3.076, 16.934], [8.023, 4.553, 23.117], [6.713, 7.735, 17.704], [6.554, 1.178, 21.705], [8.797, 2.436, 19.308], [5.751, 3.783, 14.166], [6.784, 2.992, 23.6], [9.415, 6.285, 23.13], [3.94, 1.18, 21.756], [4.141, 6.267, 23.641], [3.209, 8.165, 19.563], [2.816, 1.375, 23.403], [6.028, 3.0, 19.967], [7.708, 9.461, 19.251], [0.512, 8.719, 15.994], [0.142, 4.55, 16.229], [1.957, 10.56, 17.209], [8.636, 6.863, 11.495], [2.23, 0.636, 11.894], [9.348, 6.893, 15.767], [7.236, 1.467, 14.57], [8.498, 0.66, 18.773], [2.279, 4.692, 11.834], [10.51, 7.703, 13.571], [9.531, 3.414, 15.444], [0.436, 8.328, 10.989], [3.034, 3.24, 15.376], [4.666, 3.829, 15.568], [5.221, 2.056, 16.103], [10.263, 7.071, 11.979], [4.535, 5.759, 15.578], [9.192, 5.205, 18.978], [1.82, 1.65, 15.653], [2.705, 8.843, 16.103], [0.496, 6.506, 16.962], [10.526, 2.055, 14.937], [6.703, 5.644, 18.969]]}, "run_times": ["melt and quench of 2 cells with the learned potential PET-MAD, 64 runs (168 atoms): 2,109 to 6,136 s each on 4 vCPUs (AMD EPYC, Intel Xeon).", "r²SCAN relaxation, 128 runs (168 atoms): 109 to 1,569 s each on 16 vCPUs (AMD EPYC, Intel Xeon).", "HSE06 single point, 4 runs (168 atoms): 424 to 1,477 s each on 16 vCPUs (AMD EPYC, Intel Xeon)."]}